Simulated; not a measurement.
{"formula": "Li5Pt2H9", "space_group": "I4/mcm", "property": "dielectric response", "method": {"name": "r²SCAN perturbation theory, at 0 K", "program": "dft", "known_error": "In our tests against measurements, in r²SCAN, electronic permittivities under 5, in transition metals' compounds, were typically 10% off (4 crystals), and static ones from 20 to 40 were 16% off (20, mostly measured at room temperature)."}, "notes": ["The indices and the reflectance, at normal incidence, hold well below the gap and above the vibrations, and the polarisability is by Clausius and Mossotti's relation. A single permittivity is a mean over directions, and the single index and the reflectance follow from the mean electronic permittivity. The principal indices are listed lowest first, and the birefringence is their spread.", "Tensors have x along a and y in the plane of a and b, and a Born tensor is that of the atom at its site's listed position, with a row for each direction of the field. An element's sites are numbered in the structure's order.", "The listed frequencies are harmonic, at Γ and transverse, with each degenerate set given once. Stability away from Γ wasn't calculated.", "The values leave out spin–orbit coupling."], "caution": "Some of these results are doubtful; see the notes after them.", "values": {"static_permittivity": 21.5, "electronic_permittivity": 4.99, "ionic_permittivity": 16.5, "refractive_index": 2.23, "principal_refractive_indices": [2.131, 2.284, 2.284], "birefringence": 0.153, "reflectance_below_the_gap": 0.146, "electronic_polarisability_Å3_per_formula_unit": 19.9, "static_permittivity_tensor": [[27.0, 0, 0], [0, 27.0, 0], [0, 0, 10.6]], "electronic_permittivity_tensor": [[5.22, 0, 0], [0, 5.22, 0], [0, 0, 4.54]], "born_charges_e": [{"site": "Li1", "mean": 1.2, "tensor": [[1.54, -0.31, 0], [0.31, 1.54, 0], [0, 0, 0.52]]}, {"site": "Li2", "mean": 0.98, "tensor": [[0.88, 0.27, -0.25], [0.27, 0.88, -0.25], [0.02, 0.02, 1.16]]}, {"site": "Pt", "mean": -1.03, "tensor": [[-1.14, -0.06, 0], [-0.06, -1.14, 0], [0, 0, -0.82]]}, {"site": "H1", "mean": -0.44, "tensor": [[-0.63, 0.56, 0], [0.56, -0.63, 0], [0, 0, -0.06]]}, {"site": "H2", "mean": -0.32, "tensor": [[-0.26, -0.13, 0.31], [-0.16, -0.28, 0.32], [0.38, 0.42, -0.43]]}], "infrared_active_frequencies_cm-1": [73, 110, 125, 183, 226, 255, 266, 286, 290, 392, 418, 614, 671, 750, 867, 892, 907, 1384, 1764, 1828, 2113], "permittivity_that_each_adds": [7.88, 5.09, 0.3, 0.24, 1.15, 0.19, 0.69, 0.26, 0.08, 0.03, 0.2, 0.02, 0.02, 0.07, 0.0, 0.01, 0.0, 0.08, 0.14, 0.09, 0.0], "other_optical_frequencies_cm-1": [55, 89, 90, 94, 113, 120, 187, 203, 206, 208, 212, 262, 285, 300, 315, 338, 347, 370, 380, 386, 390, 404, 422, 437, 462, 493, 517, 633, 662, 672, 694, 801, 804, 870, 876, 882, 891, 893, 905, 1761, 1805, 1815, 1828, 2096, 2104, 2110, 2119, 2126], "highest_polar_longitudinal_frequency_cm-1": 2113}, "structure": {"cell": {"a": 8.314, "c": 8.465}, "sites": [["Li", "4c", 0, 0, 0], ["Li", "16l", 0.149, 0.649, 0.1581], ["Pt", "8h", 0.3421, 0.8421, 0], ["H", "4d", 0, 0.5, 0], ["H", "32m", 0.0743, 0.2283, 0.1353]], "relaxed_in": "r²SCAN", "starting_structure": "a calculated one from the Materials Project"}, "ground_state": {"method": "r²SCAN", "program": "dft", "energy_above_hull_meV_per_atom": 4, "magnetic_order": "none"}, "notes_on_the_results": {"notes": ["The least direct gap is only 1.11 eV in r²SCAN, whose gaps are usually too narrow, so the electronic permittivity and the figures that grow with it may be too large. In our tests r²SCAN's ε∞ was 7% above measurement in GaAs, but 29% in Cu₂O, whose band edge has d states.", "Of the 16.5 that the ions add to the mean permittivity, 7.88 comes from the vibration at 73 cm⁻¹ (kinetic energy 63% Pt and 36% Li) and 5.09 from that at 110 cm⁻¹ (64% Li and 35% Pt). The polar vibrations' mean frequency, weighted by what each adds and taken over inverse squares, is 92 cm⁻¹.", "The lowest optical vibration's kinetic energy is 98% Pt, and the highest one's 100% H.", "With so narrow a gap the electronic permittivity can be far off.", "The structure's symmetry forbids piezoelectricity.", "The remaining notes are on the crystal's structure and ground state.", "In r²SCAN, a gap as narrow as this crystal's is often half the real one, or less."]}, "run_times": {"this_property": ["r²SCAN DFPT Γ-point phonons, permittivity and Born charges with their ground state (32 atoms, 72 k-points, 192-point k-mesh for the field's response in a reduced basis, 480-point k-mesh for the sum of the electric susceptibility): 8.4 min on 16 vCPUs (AMD EPYC)."]}}